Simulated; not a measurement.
{"formula": "ZrPd9Bi2", "space_group": "P4/mmm", "property": "optical response and colour of a metal", "method": {"name": "r²SCAN", "program": "dft", "known_error": "In our tests on 21 metals, its reflectance near 633 nm missed the measured one by 4 percentage points in the median, but by 19 to 28 in copper, TiN and AuAl₂, and in an earlier test by 38 in VN."}, "notes": ["The spectrum is that of independent particles, without local fields or spin–orbit coupling. The free electrons' damping isn't calculated, but taken as 0.1 eV. The transitions between bands are smeared by 0.1 eV, and their lifetimes, which would smooth peaks and dips, are left out.", "A reflectance is a flat surface's at normal incidence, and the colour is that of its mirror reflection in daylight. They and ε are means over polarisations. The film is free-standing and has that mean ε, and the sunlight is AM1.5G. The sphere is far smaller than the wavelength, and a value for a range is a mean over photon energy.", "The lowest plasmon is taken as the first energy at which ε₁ rises through zero with an ε₂ under 2, or under 5 if that zero is sharp."], "values": {"unscreened_plasma_energy_of_free_electrons_eV": 3.24, "least_unscreened_plasma_energy_over_polarisations_eV": 2.55, "polarisation_of_plasmon_and_onset": "across c", "lowest_plasmon_eV": null, "interband_onset_eV": null, "reflectance_percent": {"450 nm": 57, "550 nm": 61, "633 nm": 61, "650 nm": 61}, "permittivity_at_633_nm": {"ε1": -0.06, "ε2": 33}, "interband_ε2": {"0.5 eV": 44, "0.75 eV": 47, "1 eV": 37, "1.25 eV": 31, "1.5 eV": 28, "2 eV": 32, "3 eV": 15, "5 eV": 7.3}, "plasmonic_quality_−ε1/ε2_at_633_nm": 0.0, "colour_CIELAB": {"L*": 82, "a*": -1, "b*": 3, "C*": 3}, "sunlight_absorbed_by_an_opaque_piece_percent": 40, "daylight_through_a_10_nm_film_percent": 16, "width_of_hyperbolic_range_eV": 0.0, "absorption_of_a_small_sphere_in_water_um2_per_um3": {"400 to 700 nm": 13, "700 to 1350 nm": 3.9}, "mean_interband_ε2_from_800_to_2500_nm": 38}, "structure": {"cell": {"a": 4.061, "c": 12.254}, "sites": [["Zr", "1a", 0, 0, 0], ["Pd", "1c", 0.5, 0.5, 0], ["Pd", "2e", 0, 0.5, 0.5], ["Pd", "2h", 0.5, 0.5, 0.3293], ["Pd", "4i", 0, 0.5, 0.1573], ["Bi", "2g", 0, 0, 0.3323]], "relaxed_in": "r²SCAN", "starting_structure": "a calculated one from the Alexandria database"}, "ground_state": {"method": "r²SCAN", "program": "dft", "energy_above_hull_meV_per_atom": 22, "magnetic_order": "none"}, "notes_on_the_results": {"notes": ["The free electrons' plasma energy is 3.24 eV (3.5 across c and 2.6 along c). The plasmon is given for light polarised across c, where the crystal conducts best. That polarisation's ε₁ first rises through zero at 0.93 eV, but with an ε₂ of 33 that is too damped to count as a plasmon. That polarisation has no plasmon up to 24 eV.", "For light polarised across c, the ε₂ of the transitions between bands is already over 1 at 0.3 eV, the lowest energy that is looked at, so no onset is given.", "At 633 nm, by axis, ε is −2.8 + 37i across c and 5.4 + 25i along c. Depending on the polarisation, it reflects 64% across c and 55% along c, a contrast of 10 points by the unrounded values.", "The absorption of a small sphere of it in water has no strong, clear peak between 0.5 and 5 eV, but rises to 69 μm² per μm³ by 5 eV. The sphere's plasmon needs ε₁ near −3.5 and a small ε₂.", "From 0.36 eV to 0.93 eV, ε₁ is negative for one polarisation and positive for another, and that is the widest of several such stretches. But to count as hyperbolic it has to be larger in size than ε₂ in both, and no such range is 0.05 eV wide. Within that stretch it comes nearest at 0.49 eV, where ε is −26 + 52i across c and 26 + 55i along c."]}, "run_times": {"this_property": ["r²SCAN single point with independent-particle optics (12 atoms, 288 k-points, 216 bands, k·p interpolation between the k-points): 3.2 min on 4 vCPUs (AMD EPYC)."]}}